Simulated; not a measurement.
{"formula": "ZrCu4Al8", "space_group": "I4/mmm", "property": "Bader charges", "method": {"name": "r²SCAN, with Bader's analysis of the density", "program": "our DFT code", "known_error": "In our tests on over 100 crystals, our DFT code's and VASP's mean charges of an element differed by 0.01 e in the median, and by about 0.3 e at most, in perchlorates, where our DFT code's match a calculation with all the electrons."}, "notes": ["Sites are numbered by element in the order of the structure's list, and are given only where an element's atoms differ by 0.05 e or more.", "A Bader charge is not an oxidation state: in a salt it's usually smaller, and in an alloy it also counts how the atoms share the space.", "Our own script averages the atoms' charges, and gives any maximum of the density on a bond between two like atoms of a non-metal or metalloid to those atoms.", "Electrons between the atoms, as in an electride, count as an atom's unless the density has a maximum there."], "structure": {"cell": {"a": 8.632, "c": 5.047}, "sites": [["Zr", "2a", 0, 0, 0], ["Cu", "8f", 0.25, 0.25, 0.25], ["Al", "8i", 0.3452, 0, 0], ["Al", "8j", 0.2845, 0.5, 0]], "relaxed_in": "r²SCAN", "starting_structure": "a calculated one from the Open Quantum Materials Database"}, "values": {"mean_charges_e": {"Zr": 1.2, "Cu": -1.71, "Al": 0.71}, "charges_of_unlike_sites_e": {"Al1": 0.6, "Al2": 0.81}, "mean_basin_volumes_Å3": {"Zr": 16.6, "Cu": 18.8, "Al": 12.0}}, "ground_state": {"method": "r²SCAN", "program": "our DFT code", "energy_above_hull_meV_per_atom": 35, "magnetic_order": "none"}, "run_times": {"this_property": ["Our DFT code, r²SCAN single point with Bader charges (13 atoms, 500 k-points): 43 s on 4 vCPUs (AMD EPYC)."]}}